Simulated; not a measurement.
{"formula": "K2USe3", "space_group": "C2/m", "property": "magnetic ground state among collinear orders", "method": {"name": "r²SCAN+rVV10", "program": "dft", "known_error": "On compounds of Ce, Yb and the actinides in our tests, it told rightly whether a magnet has a net moment or is an antiferromagnet in 29 of 41, and gave moments to 30 of 43 that have no magnetic order. Its competing phases and elements may have used any of our builds. Put on one zero, their energies agreed within 0.13 meV per atom in nine of ten, but about one magnetic run in fifty ended in another state."}, "notes": ["The moments are spins alone, and a site's is that within a sphere whose radius is about 0.4 of its atom's shortest bond.", "A label such as Se1 counts that element's sites, in the structure's order.", "The values with spin–orbit coupling rest on a further run, with no atom moved and the spins started along c. All the others leave it out. A small change in an actinide's spin doesn't show that the coupling matters little.", "The polarisation is averaged over about 0.1 eV.", "A partly filled 5f shell has several states in r²SCAN, and a calculation can end in one that is up to 0.1 eV per atom above the lowest, with another gap and another ranking of the magnetic orders.", "The moments on uranium are the spins alone, without the orbital moment, which opposes the spin and is usually as large or larger. The real moments on uranium, and their order, may be quite different, or they may vanish.", "The ground state's two gaps alone don't show whether spin–orbit coupling has inverted the bands.", "r²SCAN+rVV10 can give a metal moments that are too large, or that the real one lacks, and can choose the wrong order."], "caution": "Some of these results are doubtful; see the notes after them.", "structure": {"cell": {"a": 7.506, "b": 12.979, "c": 7.936, "beta": 108.52}, "sites": [["K", "2a", 0, 0, 0], ["K", "2d", 0, 0.5, 0.5], ["K", "4g", 0, 0.3455, 0], ["U", "4h", 0, 0.1678, 0.5], ["Se", "4i", 0.2021, 0, 0.7093], ["Se", "8j", 0.2428, 0.1851, 0.2868]], "relaxed_in": "r²SCAN+rVV10", "starting_structure": "a calculated one, made by putting other elements into a structure from the Materials Project or the Crystallography Open Database and relaxing it with the learned potential PET-OMat"}, "values": {"magnetic_order": "ferromagnetic", "kind_of_order_is_decided_in_this_method": false, "net_moment_μB_per_formula_unit": 2.0, "magnetisation_T": 0.13, "site_moments_μB": {"U": 2.06, "Se1": -0.08, "Se2": -0.08}, "spin_polarisation_at_fermi_level_percent": 100, "whole_band_gap_of_the_insulating_spin_eV": 2.96, "with_spin_orbit": {"sizes_of_spin_moments_μB": {"U": 1.91}, "net_spin_moment_μB_per_formula_unit": 1.89}, "without_it_on_the_same_k_points": {"sizes_of_spin_moments_μB": {"U": 2.06}, "net_spin_moment_μB_per_formula_unit": 2.0}, "list_of_orders_from_another_structure_or_filling": [{"order": "spins opposed in none of the U–U pairs at 4.29 Å, all at 4.34 Å and all at 8.00 Å", "energy_meV_per_magnetic_atom": -92}, {"order": "spins opposed in none of the U–U pairs at 4.29 Å, all at 4.34 Å and none at 8.00 Å", "energy_meV_per_magnetic_atom": -91}, {"order": "spins opposed in half of the U–U pairs at 4.29 Å, none at 4.34 Å and half at 8.00 Å", "energy_meV_per_magnetic_atom": -89}, {"order": "spins opposed in all of the U–U pairs at 4.29 Å, all at 4.34 Å and none at 8.00 Å", "energy_meV_per_magnetic_atom": -70}, {"order": "parallel spins", "energy_meV_per_magnetic_atom": 0}]}, "ground_state": {"method": "r²SCAN+rVV10", "program": "dft", "energy_above_hull_meV_per_atom": 0}, "notes_on_the_results": {"notes": ["By their coarse meshes of k-points, the list's energies can be several meV off.", "The magnetic order is undecided, since an order that lay near or below parallel spins in rougher runs has no final run on this structure. The values are for the lowest that has one.", "This is the lowest state found from 11 collinear starts. The list's distances and energies, per U, are from rougher runs with fewer k-points, on the structure to which parallel spins first relaxed. With the two compared states relaxed and with the full k-points, the best other state (spins opposed in half of the pairs at 4.29 Å, none at 4.34 Å and half at 8.00 Å) lies 25 meV per U higher. The list leaves out further states, from −70 up.", "Parallel spins gain 142 meV per U in another structure, to which an opposed order led. Much of that gain may come from another filling of the f orbitals, and not from the atoms' moves.", "Another order, which lay 70 meV per U below parallel spins in the rougher runs, has no final run on this state's structure. So their lead may be smaller.", "The list is from before parallel spins gained 142 meV per U, so its differences hold much of that gain, and aren't couplings of the spins.", "It is a half-metal, with its gap in the minority spin. r²SCAN puts the filled 5f levels of uranium too high and the empty ones too low, which can close a gap, and then makes its magnetic order and spin polarisation unreliable.", "The ground state's bands, in r²SCAN+rVV10, touch or overlap only slightly, and that functional can close a real gap."]}}